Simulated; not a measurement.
{"formula": "LaGeSi", "space_group": "I-4m2", "property": "electric field gradients and quadrupole couplings", "method": {"name": "r²SCAN", "program": "dft", "known_error": "In our tests on 74 crystals, 83 quadrupole couplings of various elements lay typically 10% from the measured ones, and within 25% four times in five, though small ones can be far off."}, "notes": ["The gradients are for atoms at rest. Vzz is the tensor's principal value of largest size. A coupling is the size of eQVzz/h, for the isotope's tabulated quadrupole moment Q (Stone, IAEA, INDC(NDS)-0833, 2021). A site's number counts its element's sites in the structure's order."], "caution": "Some of these results are doubtful; see the notes after them.", "values": {"sites": {"La1": {"Vzz_1e21_V_per_m2": 0.32, "asymmetry": 0.0, "Vzz_axis": "along c", "isotope": "139La", "quadrupole_coupling_size_MHz": 1.62, "highest_NQR_line_MHz": 0.346}, "La2": {"Vzz_1e21_V_per_m2": 1.52, "asymmetry": 0.0, "Vzz_axis": "along c", "isotope": "139La", "quadrupole_coupling_size_MHz": 7.55, "highest_NQR_line_MHz": 1.62}, "Ge": {"Vzz_1e21_V_per_m2": -10.7, "asymmetry": 0.12, "isotope": "73Ge", "quadrupole_coupling_size_MHz": 50.7, "highest_NQR_line_MHz": 8.43}, "Si": {"Vzz_1e21_V_per_m2": -3.23, "asymmetry": 0.39}}}, "structure": {"cell": {"a": 4.318, "c": 14.782}, "sites": [["La", "2a", 0, 0, 0], ["La", "2c", 0, 0.5, 0.25], ["Ge", "4e", 0, 0, 0.4127], ["Si", "4f", 0, 0.5, 0.6704]], "relaxed_in": "r²SCAN", "starting_structure": "a calculated one from the Open Quantum Materials Database"}, "ground_state": {"method": "r²SCAN", "program": "dft", "energy_above_hull_meV_per_atom": 27, "magnetic_order": "none"}, "notes_on_the_results": {"notes": ["At Ge and Si, a coarser mesh of k-points may change the gradient by up to a quarter, or by 0.04 × 10²¹ V/m² where it is small.", "The remaining notes are on the crystal's structure and ground state.", "Another structure of this formula, one from OQMD in space group Imma, lies 10 meV per atom below the crystal."]}, "run_times": {"this_property": ["r²SCAN single point with electric field gradients (6 atoms, 3,087 k-points): 11 s on 16 vCPUs (AMD EPYC).", "r²SCAN single point with electric field gradients (6 atoms, 1,728 k-points): 52 s on 4 vCPUs (Intel Xeon).", "Together these used 6.4 vCPU-minutes."]}}